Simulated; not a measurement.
{"formula": "Li2AgReCl8", "space_group": "P2/m", "property": "magnetic ground state among collinear orders", "method": {"name": "r²SCAN+rVV10", "program": "dft", "known_error": "On insulators without a U in our tests, it told rightly whether a magnet has a net moment or is an antiferromagnet in 124 of 135, missed measured ordered moments by 0.4 μB on average, and gave an order to 9 of 22 that really have none. Its competing phases and elements may have used any of our builds. Put on one zero, their energies agreed within 0.13 meV per atom in nine of ten, but about one magnetic run in fifty ended in another state."}, "notes": ["The moments are spins alone, and a site's is that within a sphere whose radius is about 0.4 of its atom's shortest bond. That holds only a third to three quarters of a 4d or 5d ion's spin.", "A label such as Cl1 counts that element's sites, in the structure's order.", "The values with spin–orbit coupling rest on a further run, with no atom moved and the spins started along c. All the others leave it out.", "The ground state's two gaps alone don't show whether spin–orbit coupling has inverted the bands.", "Without a U, the gap in r²SCAN+rVV10 of a compound with moments on an open d shell can be several times too narrow.", "The magnetic orders were compared without spin–orbit coupling, which is strong on Re, and can change which is lowest."], "caution": "Some of these results are doubtful; see the notes after them.", "structure": {"cell": {"a": 5.663, "b": 7.732, "c": 5.968, "beta": 94.55}, "sites": [["Li", "2i", 0, 0.2432, 0], ["Ag", "1g", 0.5, 0, 0.5], ["Re", "1h", 0.5, 0.5, 0.5], ["Cl", "2m", 0.2167, 0, 0.1778], ["Cl", "2n", 0.2345, 0.5, 0.1751], ["Cl", "4o", 0.2789, 0.2834, 0.6588]], "relaxed_in": "r²SCAN+rVV10", "starting_structure": "a calculated one from the Alexandria database"}, "values": {"magnetic_order": "antiferromagnetic", "kind_of_order_is_decided_in_this_method": true, "net_moment_μB_per_formula_unit": 0.0, "site_moments_μB": {"Ag": [0.23, -0.23], "Re": [1.6, -1.6], "Cl1": [0.07, -0.07], "Cl2": [0.05, -0.05]}, "with_spin_orbit": {"sizes_of_spin_moments_μB": {"Ag": 0.23, "Re": 1.55}}, "without_it_on_the_same_k_points": {"sizes_of_spin_moments_μB": {"Ag": 0.23, "Re": 1.6}}, "list_of_orders": [{"order": "the ground state's order (spins opposed in none of the Re–Re pairs at 5.65 Å, all at 5.97 Å and none at 7.75 Å)", "energy_meV_per_magnetic_atom": -27}, {"order": "spins opposed in all of the Re–Re pairs at 5.65 Å, none at 5.97 Å and none at 7.75 Å", "energy_meV_per_magnetic_atom": -15.9}, {"order": "parallel spins", "energy_meV_per_magnetic_atom": 0}, {"order": "spins opposed in all of the Re–Re pairs at 5.65 Å, all at 5.97 Å and none at 7.75 Å", "energy_meV_per_magnetic_atom": 3.5}]}, "ground_state": {"method": "r²SCAN+rVV10", "program": "dft", "energy_above_hull_meV_per_atom": 26}, "notes_on_the_results": {"notes": ["By their coarse meshes of k-points, the list's energies can be several meV off.", "The crystal's strongest bonds, judged by their lengths, formed layers before its relaxation, and now form a three-dimensional network.", "Spins are parallel out to 5.66 Å, and opposed in all of the Re–Re pairs at 5.97 Å and in none at 7.73 Å. The spins form alternating (001) layers, 5.9 Å apart.", "This is the lowest state found from 13 collinear starts. The list's distances and energies, per Re, are from rougher runs with fewer k-points, on the structure relaxed from parallel spins. With the two compared states relaxed and with the full k-points, this state lies 30 meV per Re below parallel spins. The list leaves out further states, from +37 up."]}}